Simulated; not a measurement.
{"material": "amorphous Zr₀.₉Ga₀.₁O₁.₉₅ on GaN", "family": "amorphous insulators on GaN and silicon carbide", "design": {"channel": "GaN", "host": "Zr", "guest": "Ga", "share": 0.1, "nitrogen": 0}, "what": "one periodic stack of amorphous Zr₀.₉Ga₀.₁O₁.₉₅ and GaN(0001), with two interfaces", "formula": "Ga124Zr33H18N120O81", "method": "Quenched from the melt with the learned potential PET-MAD, and partly relaxed in r²SCAN with the channel's inner planes held. The barriers use this stack's line-up, HSE06 edges for the channel, and dielectric-dependent PBE0 edges for the vibrating glass. The channel is two mirrored halves, whose backs are capped with hydrogen and face each other across a gap.", "check_against_measurements": {"summary": "Barriers for holes were compared with 18 photoemission values from three groups, mostly of simple oxides on GaN. A change of insulator within one group's values was 0.63 eV off, against 1.03 eV for predicting no change, but among the metal oxides alone it was hardly better than predicting no change. Barriers for electrons failed the same check (1.6 eV off, no better than no change), and oxynitrides, the interface's own dipole and the other properties are unchecked.", "properties": {"barrier for holes": {"bar": "missed, with an error in a change of 0.63 eV, where 0.5 was allowed and predicting no change gives 1.03", "least_change_taken_as_resolved": "0.65 eV"}}, "failed": {"barrier for electrons": "an error in a change of 1.63 eV, against a bar of 0.50 and 1.60 for predicting no change"}}, "known_limit": "Against 12 measured cases on GaN and SiC, ten of this method's conduction edges were within about 0.8 eV, as often high as low. MgO's was about 3 eV too low, and that of an oxide of Al and Ti 1.5 eV too high. So a change in the barrier for electrons between insulators was no better than predicting none.", "caveats": ["By our own rule, a cell is partly crystallised if its cations' strongest Bragg peak is over half a perfect crystal's. Glassy ones have 0.15 to 0.4 of it, and some lie between.", "The hybrid's gaps of these glasses can miss those of real films by about 2 eV either way. Silica's is 9.9 eV against a measured 8.9 (Afanas'ev and Stesmans, 2000), and MgO's barriers on GaN are 2.3 eV for holes and 0.1 for electrons, against a measured 1.2 and 2.8 (Supardan and colleagues, 2019)."], "against_photoemission": "This very pair wasn't compared. In the check's ZrO₂ on GaN, the insulator's conduction edge over the channel's valence edge is 0.32 eV below one group's measured value, and the barrier for holes is 0.75 eV above one group's measured value. This design may miss by another amount.", "quench_ps": 13.8, "partly_crystallised": false, "strongest_bragg_peak_of_the_cations": 0.222, "barriers_ev": {"electrons": 1.258, "holes": 1.233}, "r2scan_gap_at_one_k_point_ev": 2.295, "largest_force_left_ev_angstrom": 0.091, "structure_from_learned_potential": {"lattice_angstrom": [[9.567, 5.524, 0.0], [-9.567, 5.524, 0.0], [0.0, 0.0, 46.702]], "sites_fractional": [["Ga", 0.0017, 0.5037, 0.5994], ["Ga", 0.1646, 0.8368, 0.6023], ["Ga", 0.9999, 0.0037, 0.5987], ["Ga", 0.1731, 0.3375, 0.6003], ["Ga", 0.3318, 0.6729, 0.6012], ["Ga", 0.335, 0.1718, 0.6044], ["Ga", 0.5034, 0.5055, 0.6023], ["Ga", 0.6704, 0.8369, 0.5989], ["Ga", 0.5068, 0.0051, 0.6015], ["Ga", 0.6661, 0.3315, 0.6012], ["Ga", 0.8348, 0.6693, 0.5991], ["Ga", 0.8402, 0.1744, 0.6004], ["N", 0.1661, 0.6718, 0.5871], ["N", 0.3362, 0.0045, 0.5898], ["N", 0.1709, 0.1702, 0.5873], ["N", 0.3373, 0.5077, 0.5877], ["N", 0.4999, 0.8365, 0.5868], ["N", 0.5014, 0.3358, 0.5884], ["N", 0.6679, 0.6676, 0.5866], ["N", 0.834, 0.0064, 0.586], ["N", 0.6704, 0.1698, 0.5868], ["N", 0.8324, 0.4993, 0.587], ["N", 0.0013, 0.8356, 0.5861], ["N", 0.0075, 0.3398, 0.5866], ["Ga", 0.1669, 0.6677, 0.5453], ["Ga", 0.3337, 0.0009, 0.5466], ["Ga", 0.1681, 0.1674, 0.5454], ["Ga", 0.3343, 0.5015, 0.5457], ["Ga", 0.4995, 0.8338, 0.5453], ["Ga", 0.4999, 0.3334, 0.5462], ["Ga", 0.6662, 0.666, 0.545], ["Ga", 0.8333, 0.001, 0.5447], ["Ga", 0.6671, 0.1669, 0.5452], ["Ga", 0.8328, 0.4993, 0.5452], ["Ga", 0.0005, 0.8333, 0.5448], ["Ga", 0.0012, 0.334, 0.545], ["N", 0.0, 0.5, 0.5315], ["N", 0.1667, 0.8333, 0.5315], ["N", 0.0, 0.0, 0.5315], ["N", 0.1667, 0.3333, 0.5315], ["N", 0.3333, 0.6667, 0.5315], ["N", 0.3333, 0.1667, 0.5315], ["N", 0.5, 0.5, 0.5315], ["N", 0.6667, 0.8333, 0.5315], ["N", 0.5, 0.0, 0.5315], ["N", 0.6667, 0.3333, 0.5315], ["N", 0.8333, 0.6667, 0.5315], ["N", 0.8333, 0.1667, 0.5315], ["Ga", 0.0, 0.5, 0.4896], ["Ga", 0.1667, 0.8333, 0.4896], ["Ga", 0.0, 0.0, 0.4896], ["Ga", 0.1667, 0.3333, 0.4896], ["Ga", 0.3333, 0.6667, 0.4896], ["Ga", 0.3333, 0.1667, 0.4896], ["Ga", 0.5, 0.5, 0.4896], ["Ga", 0.6667, 0.8333, 0.4896], ["Ga", 0.5, 0.0, 0.4896], ["Ga", 0.6667, 0.3333, 0.4896], ["Ga", 0.8333, 0.6667, 0.4896], ["Ga", 0.8333, 0.1667, 0.4896], ["N", 0.1667, 0.6667, 0.4758], ["N", 0.3333, 1.0, 0.4758], ["N", 0.1667, 0.1667, 0.4758], ["N", 0.3333, 0.5, 0.4758], ["N", 0.5, 0.8333, 0.4758], ["N", 0.5, 0.3333, 0.4758], ["N", 0.6667, 0.6667, 0.4758], ["N", 0.8333, 1.0, 0.4758], ["N", 0.6667, 0.1667, 0.4758], ["N", 0.8333, 0.5, 0.4758], ["N", 0.0, 0.8333, 0.4758], ["N", 1.0, 0.3333, 0.4758], ["Ga", 0.1667, 0.6667, 0.4339], ["Ga", 0.3333, 1.0, 0.4339], ["Ga", 0.1667, 0.1667, 0.4339], ["Ga", 0.3333, 0.5, 0.4339], ["Ga", 0.5, 0.8333, 0.4339], ["Ga", 0.5, 0.3333, 0.4339], ["Ga", 0.6667, 0.6667, 0.4339], ["Ga", 0.8333, 1.0, 0.4339], ["Ga", 0.6667, 0.1667, 0.4339], ["Ga", 0.8333, 0.5, 0.4339], ["Ga", 0.0, 0.8333, 0.4339], ["Ga", 1.0, 0.3333, 0.4339], ["N", 0.0, 0.5, 0.4202], ["N", 0.1667, 0.8333, 0.4202], ["N", 0.0, 0.0, 0.4202], ["N", 0.1667, 0.3333, 0.4202], ["N", 0.3333, 0.6667, 0.4202], ["N", 0.3333, 0.1667, 0.4202], ["N", 0.5, 0.5, 0.4202], ["N", 0.6667, 0.8333, 0.4202], ["N", 0.5, 0.0, 0.4202], ["N", 0.6667, 0.3333, 0.4202], ["N", 0.8333, 0.6667, 0.4202], ["N", 0.8333, 0.1667, 0.4202], ["Ga", 0.0, 0.5, 0.3783], ["Ga", 0.1667, 0.8333, 0.3783], ["Ga", 0.0, 0.0, 0.3783], ["Ga", 0.1667, 0.3333, 0.3783], ["Ga", 0.3333, 0.6667, 0.3783], ["Ga", 0.3333, 0.1667, 0.3783], ["Ga", 0.5, 0.5, 0.3783], ["Ga", 0.6667, 0.8333, 0.3783], ["Ga", 0.5, 0.0, 0.3783], ["Ga", 0.6667, 0.3333, 0.3783], ["Ga", 0.8333, 0.6667, 0.3783], ["Ga", 0.8333, 0.1667, 0.3783], ["N", 0.1667, 0.6667, 0.3646], ["N", 0.3333, 1.0, 0.3646], ["N", 0.1667, 0.1667, 0.3646], ["N", 0.3333, 0.5, 0.3646], ["N", 0.5, 0.8333, 0.3646], ["N", 0.5, 0.3333, 0.3646], ["N", 0.6667, 0.6667, 0.3646], ["N", 0.8333, 1.0, 0.3646], ["N", 0.6667, 0.1667, 0.3646], ["N", 0.8333, 0.5, 0.3646], ["N", 0.0, 0.8333, 0.3646], ["N", 1.0, 0.3333, 0.3646], ["H", 0.3333, 1.0, 0.3428], ["H", 0.1667, 0.1667, 0.3428], ["H", 0.3333, 0.5, 0.3428], ["H", 0.5, 0.8333, 0.3428], ["H", 0.6667, 0.6667, 0.3428], ["H", 0.6667, 0.1667, 0.3428], ["H", 0.8333, 0.5, 0.3428], ["H", 0.0, 0.8333, 0.3428], ["H", 1.0, 0.3333, 0.3428], ["Ga", 0.0009, 0.5011, 0.0014], ["Ga", 0.1707, 0.8333, 0.0], ["Ga", 0.0046, 0.0046, 0.0015], ["Ga", 0.1709, 0.3335, 0.0027], ["Ga", 0.3419, 0.6712, 0.0014], ["Ga", 0.3364, 0.1677, 0.0006], ["Ga", 0.5021, 0.5007, 0.0011], ["Ga", 0.6738, 0.8354, 0.0007], ["Ga", 0.5008, 0.0018, 0.9973], ["Ga", 0.6651, 0.3317, 0.9985], ["Ga", 0.8345, 0.6638, 0.9997], ["Ga", 0.8374, 0.1685, 0.9982], ["N", 0.17, 0.6657, 0.014], ["N", 0.3365, 0.0014, 0.0136], ["N", 0.1713, 0.1668, 0.015], ["N", 0.3362, 0.5021, 0.0147], ["N", 0.5088, 0.8415, 0.0138], ["N", 0.5023, 0.3337, 0.0137], ["N", 0.6714, 0.6672, 0.0143], ["N", 0.8374, 0.0044, 0.0137], ["N", 0.669, 0.1671, 0.0117], ["N", 0.8313, 0.4978, 0.0134], ["N", 0.0013, 0.8326, 0.0128], ["N", 0.0016, 0.3338, 0.0141], ["Ga", 0.1672, 0.6665, 0.0557], ["Ga", 0.3344, 0.0002, 0.0553], ["Ga", 0.1676, 0.1665, 0.0563], ["Ga", 0.334, 0.5006, 0.0561], ["Ga", 0.5017, 0.8355, 0.0554], ["Ga", 0.5006, 0.3333, 0.0555], ["Ga", 0.6676, 0.6669, 0.0557], ["Ga", 0.8337, 0.0011, 0.0555], ["Ga", 0.6668, 0.1664, 0.0544], ["Ga", 0.8324, 0.4994, 0.0555], ["Ga", 0.0001, 0.8328, 0.0552], ["Ga", 0.9995, 0.3329, 0.0557], ["N", 0.0, 0.5, 0.0693], ["N", 0.1667, 0.8333, 0.0693], ["N", 0.0, 0.0, 0.0693], ["N", 0.1667, 0.3333, 0.0693], ["N", 0.3333, 0.6667, 0.0693], ["N", 0.3333, 0.1667, 0.0693], ["N", 0.5, 0.5, 0.0693], ["N", 0.6667, 0.8333, 0.0693], ["N", 0.5, 0.0, 0.0693], ["N", 0.6667, 0.3333, 0.0693], ["N", 0.8333, 0.6667, 0.0693], ["N", 0.8333, 0.1667, 0.0693], ["Ga", 0.0, 0.5, 0.1112], ["Ga", 0.1667, 0.8333, 0.1112], ["Ga", 0.0, 0.0, 0.1112], ["Ga", 0.1667, 0.3333, 0.1112], ["Ga", 0.3333, 0.6667, 0.1112], ["Ga", 0.3333, 0.1667, 0.1112], ["Ga", 0.5, 0.5, 0.1112], ["Ga", 0.6667, 0.8333, 0.1112], ["Ga", 0.5, 0.0, 0.1112], ["Ga", 0.6667, 0.3333, 0.1112], ["Ga", 0.8333, 0.6667, 0.1112], ["Ga", 0.8333, 0.1667, 0.1112], ["N", 0.1667, 0.6667, 0.1249], ["N", 0.3333, 1.0, 0.1249], ["N", 0.1667, 0.1667, 0.1249], ["N", 0.3333, 0.5, 0.1249], ["N", 0.5, 0.8333, 0.1249], ["N", 0.5, 0.3333, 0.1249], ["N", 0.6667, 0.6667, 0.1249], ["N", 0.8333, 1.0, 0.1249], ["N", 0.6667, 0.1667, 0.1249], ["N", 0.8333, 0.5, 0.1249], ["N", 0.0, 0.8333, 0.1249], ["N", 1.0, 0.3333, 0.1249], ["Ga", 0.1667, 0.6667, 0.1668], ["Ga", 0.3333, 1.0, 0.1668], ["Ga", 0.1667, 0.1667, 0.1668], ["Ga", 0.3333, 0.5, 0.1668], ["Ga", 0.5, 0.8333, 0.1668], ["Ga", 0.5, 0.3333, 0.1668], ["Ga", 0.6667, 0.6667, 0.1668], ["Ga", 0.8333, 1.0, 0.1668], ["Ga", 0.6667, 0.1667, 0.1668], ["Ga", 0.8333, 0.5, 0.1668], ["Ga", 0.0, 0.8333, 0.1668], ["Ga", 1.0, 0.3333, 0.1668], ["N", 0.0, 0.5, 0.1805], ["N", 0.1667, 0.8333, 0.1805], ["N", 0.0, 0.0, 0.1805], ["N", 0.1667, 0.3333, 0.1805], ["N", 0.3333, 0.6667, 0.1805], ["N", 0.3333, 0.1667, 0.1805], ["N", 0.5, 0.5, 0.1805], ["N", 0.6667, 0.8333, 0.1805], ["N", 0.5, 0.0, 0.1805], ["N", 0.6667, 0.3333, 0.1805], ["N", 0.8333, 0.6667, 0.1805], ["N", 0.8333, 0.1667, 0.1805], ["Ga", 0.0, 0.5, 0.2224], ["Ga", 0.1667, 0.8333, 0.2224], ["Ga", 0.0, 0.0, 0.2224], ["Ga", 0.1667, 0.3333, 0.2224], ["Ga", 0.3333, 0.6667, 0.2224], ["Ga", 0.3333, 0.1667, 0.2224], ["Ga", 0.5, 0.5, 0.2224], ["Ga", 0.6667, 0.8333, 0.2224], ["Ga", 0.5, 0.0, 0.2224], ["Ga", 0.6667, 0.3333, 0.2224], ["Ga", 0.8333, 0.6667, 0.2224], ["Ga", 0.8333, 0.1667, 0.2224], ["N", 0.1667, 0.6667, 0.2362], ["N", 0.3333, 1.0, 0.2362], ["N", 0.1667, 0.1667, 0.2362], ["N", 0.3333, 0.5, 0.2362], ["N", 0.5, 0.8333, 0.2362], ["N", 0.5, 0.3333, 0.2362], ["N", 0.6667, 0.6667, 0.2362], ["N", 0.8333, 1.0, 0.2362], ["N", 0.6667, 0.1667, 0.2362], ["N", 0.8333, 0.5, 0.2362], ["N", 0.0, 0.8333, 0.2362], ["N", 1.0, 0.3333, 0.2362], ["H", 0.3333, 1.0, 0.258], ["H", 0.1667, 0.1667, 0.258], ["H", 0.3333, 0.5, 0.258], ["H", 0.5, 0.8333, 0.258], ["H", 0.6667, 0.6667, 0.258], ["H", 0.6667, 0.1667, 0.258], ["H", 0.8333, 0.5, 0.258], ["H", 0.0, 0.8333, 0.258], ["H", 1.0, 0.3333, 0.258], ["O", 0.1222, 0.5746, 0.6909], ["Zr", 0.3131, 0.6308, 0.7172], ["O", 0.0501, 0.9522, 0.9119], ["O", 0.7175, 0.7587, 0.9112], ["O", 0.1708, 0.2977, 0.757], ["O", 0.147, 0.7297, 0.908], ["O", 0.2517, 0.3452, 0.8536], ["O", 0.1354, 0.8316, 0.6419], ["O", 0.7668, 0.5921, 0.734], ["O", 0.5516, 0.02, 0.6409], ["O", 0.9972, 0.5118, 0.6402], ["O", 0.4907, 0.6001, 0.8538], ["O", 0.8089, 0.8083, 0.8571], ["Zr", 0.0188, 0.343, 0.9407], ["O", 0.448, 0.8068, 0.7402], ["Zr", 0.9667, 0.9812, 0.8414], ["O", 0.1637, 0.0375, 0.8548], ["O", 0.6532, 0.8215, 0.6373], ["Zr", 0.6436, 0.4372, 0.7958], ["O", 0.3467, 0.8204, 0.6919], ["O", 0.383, 0.9701, 0.9061], ["Zr", 0.1805, 0.1631, 0.9345], ["O", 0.3716, 0.663, 0.9111], ["O", 0.1591, 0.3166, 0.911], ["Zr", 0.9532, 0.8474, 0.664], ["Zr", 0.6732, 0.3083, 0.8554], ["Zr", 0.7061, 0.1664, 0.6675], ["O", 0.5064, 0.5163, 0.9626], ["O", 0.6852, 0.328, 0.6417], ["O", 0.2331, 0.493, 0.8074], ["O", 0.3353, 0.1987, 0.6436], ["Zr", 0.4474, 0.5819, 0.8121], ["Zr", 0.6086, 0.8815, 0.7706], ["O", 0.0594, 0.7748, 0.6951], ["Ga", 0.1398, 0.4359, 0.7732], ["O", 0.0246, 0.0128, 0.7487], ["O", 0.8993, 0.396, 0.8515], ["Zr", 0.8464, 0.7397, 0.7717], ["O", 0.9091, 0.1778, 0.7456], ["Zr", 0.3571, 0.3526, 0.6668], ["O", 0.3906, 0.7055, 0.9631], ["Zr", 0.0222, 0.5865, 0.8764], ["O", 0.4739, 0.6609, 0.6905], ["Zr", 0.6779, 0.6295, 0.8747], ["O", 0.9465, 0.1462, 0.8512], ["O", 0.6303, 0.9837, 0.6905], ["Zr", 0.7807, 0.2317, 0.7727], ["Zr", 0.8095, 0.4667, 0.9319], ["O", 0.8474, 0.655, 0.9578], ["Zr", 0.4852, 0.9961, 0.7199], ["O", 0.2035, 0.3843, 0.6954], ["Zr", 0.321, 0.4915, 0.8863], ["O", 0.3159, 0.1569, 0.9067], ["O", 0.7744, 0.0446, 0.7914], ["Zr", 0.9787, 0.1055, 0.7799], ["O", 0.1353, 0.5542, 0.7462], ["O", 0.3212, 0.7082, 0.6406], ["O", 0.1237, 0.1592, 0.8111], ["O", 0.7065, 0.8238, 0.9618], ["Ga", 0.8271, 0.4998, 0.6535], ["O", 0.163, 0.5201, 0.8665], ["O", 0.5565, 0.3412, 0.7562], ["O", 0.8377, 0.6571, 0.6391], ["Zr", 0.6349, 0.6548, 0.7144], ["Zr", 0.3189, 0.8063, 0.9355], ["O", 0.4184, 0.3698, 0.8015], ["Zr", 0.1894, 0.9244, 0.8878], ["O", 0.9224, 0.2365, 0.6906], ["O", 0.6506, 0.3252, 0.9578], ["O", 0.258, 0.1957, 0.7167], ["O", 0.4907, 0.772, 0.8017], ["Zr", 0.4798, 0.1606, 0.9298], ["O", 0.6966, 0.2859, 0.8078], ["O", 0.8417, 0.5829, 0.7916], ["Zr", 0.5163, 0.8228, 0.6617], ["O", 0.4127, 0.5432, 0.7424], ["Zr", 0.0555, 0.3456, 0.8384], ["O", 0.6047, 0.0634, 0.7565], ["O", 0.7116, 0.7998, 0.7486], ["O", 0.6425, 0.2883, 0.9012], ["O", 0.0338, 0.0143, 0.6936], ["Zr", 0.052, 0.188, 0.7158], ["Ga", 0.19, 0.7377, 0.6663], ["O", 0.5018, 0.5157, 0.9042], ["O", 0.9153, 0.9054, 0.8005], ["O", 0.7737, 0.7629, 0.6872], ["Zr", 0.306, 0.2235, 0.8335], ["O", 0.978, 0.4827, 0.9618], ["Zr", 0.8765, 0.8326, 0.9387], ["O", 0.0255, 0.7649, 0.7497], ["O", 0.4842, 0.4948, 0.6415], ["O", 0.978, 0.3122, 0.7952], ["O", 0.079, 0.7695, 0.8589], ["O", 0.9415, 0.4231, 0.9102], ["Zr", 0.9743, 0.5874, 0.7252], ["O", 0.8676, 0.2203, 0.6391], ["O", 0.6325, 0.6215, 0.7928], ["O", 0.0134, 0.0127, 0.9615], ["Zr", 0.531, 0.6627, 0.9374], ["O", 0.1856, 0.35, 0.6405], ["O", 0.669, 0.477, 0.8447], ["Zr", 0.3791, 0.3465, 0.7435], ["O", 0.828, 0.4732, 0.6922], ["O", 0.9743, 0.9825, 0.6366], ["Ga", 0.6681, 0.3822, 0.7203], ["O", 0.3383, 0.1757, 0.9604], ["O", 0.4826, 0.009, 0.9571], ["Zr", 0.0547, 0.3847, 0.6645], ["O", 0.8623, 0.1858, 0.9584], ["O", 0.3211, 0.0002, 0.7337], ["O", 0.1913, 0.8214, 0.9619], ["O", 0.5189, 0.4271, 0.7049], ["O", 0.1648, 0.3155, 0.9635], ["O", 0.4691, 0.1984, 0.8458], ["Zr", 0.1299, 0.947, 0.7236], ["O", 0.8282, 0.5824, 0.8961], ["O", 0.8275, 0.3921, 0.7449], ["O", 0.6057, 0.2036, 0.7027]]}, "structure_after_r2scan": {"lattice_angstrom": [[9.567, 5.524, 0.0], [-9.567, 5.524, 0.0], [0.0, 0.0, 46.702]], "sites_fractional": [["Ga", 0.9989, 0.5028, 0.5995], ["Ga", 0.1616, 0.8355, 0.6025], ["Ga", 0.997, 0.0021, 0.5989], ["Ga", 0.1699, 0.3371, 0.6001], ["Ga", 0.329, 0.6719, 0.601], ["Ga", 0.3318, 0.1707, 0.6043], ["Ga", 0.5004, 0.5042, 0.6022], ["Ga", 0.6672, 0.8356, 0.5991], ["Ga", 0.5041, 0.0035, 0.6016], ["Ga", 0.663, 0.3299, 0.601], ["Ga", 0.8322, 0.668, 0.5991], ["Ga", 0.8368, 0.1733, 0.6005], ["N", 0.1633, 0.6708, 0.587], ["N", 0.3335, 0.0034, 0.5899], ["N", 0.1677, 0.1692, 0.5874], ["N", 0.3348, 0.5068, 0.5876], ["N", 0.4972, 0.8354, 0.5867], ["N", 0.4986, 0.3347, 0.5883], ["N", 0.6657, 0.6669, 0.5866], ["N", 0.8312, 0.0053, 0.5862], ["N", 0.6676, 0.1685, 0.5867], ["N", 0.8298, 0.4983, 0.587], ["N", 0.9987, 0.8344, 0.5861], ["N", 0.0042, 0.3389, 0.5866], ["Ga", 0.1665, 0.6677, 0.5453], ["Ga", 0.3334, 0.0008, 0.5466], ["Ga", 0.1676, 0.1672, 0.5455], ["Ga", 0.334, 0.5015, 0.5456], ["Ga", 0.4993, 0.8337, 0.5453], ["Ga", 0.4995, 0.3333, 0.5461], ["Ga", 0.6661, 0.6661, 0.5451], ["Ga", 0.8329, 0.0009, 0.5449], ["Ga", 0.6667, 0.1667, 0.5452], ["Ga", 0.8325, 0.4993, 0.5451], ["Ga", 0.0003, 0.8332, 0.5449], ["Ga", 0.0007, 0.3339, 0.545], ["N", 0.0, 0.5, 0.5315], ["N", 0.1667, 0.8333, 0.5315], ["N", 0.0, 0.0, 0.5315], ["N", 0.1667, 0.3333, 0.5315], ["N", 0.3333, 0.6667, 0.5315], ["N", 0.3333, 0.1667, 0.5315], ["N", 0.5, 0.5, 0.5315], ["N", 0.6667, 0.8333, 0.5315], ["N", 0.5, 0.0, 0.5315], ["N", 0.6667, 0.3333, 0.5315], ["N", 0.8333, 0.6667, 0.5315], ["N", 0.8333, 0.1667, 0.5315], ["Ga", 0.0, 0.5, 0.4896], ["Ga", 0.1667, 0.8333, 0.4896], ["Ga", 0.0, 0.0, 0.4896], ["Ga", 0.1667, 0.3333, 0.4896], ["Ga", 0.3333, 0.6667, 0.4896], ["Ga", 0.3333, 0.1667, 0.4896], ["Ga", 0.5, 0.5, 0.4896], ["Ga", 0.6667, 0.8333, 0.4896], ["Ga", 0.5, 0.0, 0.4896], ["Ga", 0.6667, 0.3333, 0.4896], ["Ga", 0.8333, 0.6667, 0.4896], ["Ga", 0.8333, 0.1667, 0.4896], ["N", 0.1667, 0.6667, 0.4758], ["N", 0.3333, 1.0, 0.4758], ["N", 0.1667, 0.1667, 0.4758], ["N", 0.3333, 0.5, 0.4758], ["N", 0.5, 0.8333, 0.4758], ["N", 0.5, 0.3333, 0.4758], ["N", 0.6667, 0.6667, 0.4758], ["N", 0.8333, 1.0, 0.4758], ["N", 0.6667, 0.1667, 0.4758], ["N", 0.8333, 0.5, 0.4758], ["N", 0.0, 0.8333, 0.4758], ["N", 1.0, 0.3333, 0.4758], ["Ga", 0.1667, 0.6667, 0.4339], ["Ga", 0.3333, 1.0, 0.4339], ["Ga", 0.1667, 0.1667, 0.4339], ["Ga", 0.3333, 0.5, 0.4339], ["Ga", 0.5, 0.8333, 0.4339], ["Ga", 0.5, 0.3333, 0.4339], ["Ga", 0.6667, 0.6667, 0.4339], ["Ga", 0.8333, 1.0, 0.4339], ["Ga", 0.6667, 0.1667, 0.4339], ["Ga", 0.8333, 0.5, 0.4339], ["Ga", 0.0, 0.8333, 0.4339], ["Ga", 1.0, 0.3333, 0.4339], ["N", 0.0, 0.5, 0.4202], ["N", 0.1667, 0.8333, 0.4202], ["N", 0.0, 0.0, 0.4202], ["N", 0.1667, 0.3333, 0.4202], ["N", 0.3333, 0.6667, 0.4202], ["N", 0.3333, 0.1667, 0.4202], ["N", 0.5, 0.5, 0.4202], ["N", 0.6667, 0.8333, 0.4202], ["N", 0.5, 0.0, 0.4202], ["N", 0.6667, 0.3333, 0.4202], ["N", 0.8333, 0.6667, 0.4202], ["N", 0.8333, 0.1667, 0.4202], ["Ga", 0.0, 0.5, 0.3783], ["Ga", 0.1667, 0.8333, 0.3783], ["Ga", 0.0, 0.0, 0.3783], ["Ga", 0.1667, 0.3333, 0.3783], ["Ga", 0.3333, 0.6667, 0.3783], ["Ga", 0.3333, 0.1667, 0.3783], ["Ga", 0.5, 0.5, 0.3783], ["Ga", 0.6667, 0.8333, 0.3783], ["Ga", 0.5, 0.0, 0.3783], ["Ga", 0.6667, 0.3333, 0.3783], ["Ga", 0.8333, 0.6667, 0.3783], ["Ga", 0.8333, 0.1667, 0.3783], ["N", 0.1667, 0.6667, 0.3646], ["N", 0.3333, 1.0, 0.3646], ["N", 0.1667, 0.1667, 0.3646], ["N", 0.3333, 0.5, 0.3646], ["N", 0.5, 0.8333, 0.3646], ["N", 0.5, 0.3333, 0.3646], ["N", 0.6667, 0.6667, 0.3646], ["N", 0.8333, 1.0, 0.3646], ["N", 0.6667, 0.1667, 0.3646], ["N", 0.8333, 0.5, 0.3646], ["N", 0.0, 0.8333, 0.3646], ["N", 1.0, 0.3333, 0.3646], ["H", 0.3333, 1.0, 0.3428], ["H", 0.1667, 0.1667, 0.3428], ["H", 0.3333, 0.5, 0.3428], ["H", 0.5, 0.8333, 0.3428], ["H", 0.6667, 0.6667, 0.3428], ["H", 0.6667, 0.1667, 0.3428], ["H", 0.8333, 0.5, 0.3428], ["H", 0.0, 0.8333, 0.3428], ["H", 1.0, 0.3333, 0.3428], ["Ga", 0.9999, 0.4985, 0.001], ["Ga", 0.1691, 0.8309, 0.9998], ["Ga", 0.0022, 0.0011, 0.0011], ["Ga", 0.1696, 0.3306, 0.0021], ["Ga", 0.3396, 0.6678, 0.0015], ["Ga", 0.3344, 0.1647, 0.0003], ["Ga", 0.5008, 0.498, 0.001], ["Ga", 0.6716, 0.8322, 0.0003], ["Ga", 0.4988, 0.9981, 0.997], ["Ga", 0.663, 0.3282, 0.9984], ["Ga", 0.8328, 0.6607, 0.9997], ["Ga", 0.8355, 0.1653, 0.9982], ["N", 0.1686, 0.6636, 0.0139], ["N", 0.3352, 0.9988, 0.0135], ["N", 0.1692, 0.1636, 0.0147], ["N", 0.3348, 0.4991, 0.0146], ["N", 0.5069, 0.8381, 0.0135], ["N", 0.5007, 0.3307, 0.0136], ["N", 0.6699, 0.6646, 0.0142], ["N", 0.8356, 0.0012, 0.0136], ["N", 0.6671, 0.1639, 0.0117], ["N", 0.8301, 0.4947, 0.0133], ["N", 0.9997, 0.8299, 0.0128], ["N", 0.0005, 0.3312, 0.0139], ["Ga", 0.167, 0.6663, 0.0556], ["Ga", 0.3341, 0.9999, 0.0552], ["Ga", 0.1673, 0.1661, 0.0561], ["Ga", 0.3336, 0.5001, 0.056], ["Ga", 0.5016, 0.8353, 0.0553], ["Ga", 0.5003, 0.3329, 0.0554], ["Ga", 0.6674, 0.6666, 0.0557], ["Ga", 0.8334, 0.0006, 0.0554], ["Ga", 0.6664, 0.1658, 0.0544], ["Ga", 0.8322, 0.4991, 0.0554], ["Ga", 0.9999, 0.8326, 0.0552], ["Ga", 0.9995, 0.3327, 0.0555], ["N", 0.0, 0.5, 0.0693], ["N", 0.1667, 0.8333, 0.0693], ["N", 0.0, 0.0, 0.0693], ["N", 0.1667, 0.3333, 0.0693], ["N", 0.3333, 0.6667, 0.0693], ["N", 0.3333, 0.1667, 0.0693], ["N", 0.5, 0.5, 0.0693], ["N", 0.6667, 0.8333, 0.0693], ["N", 0.5, 0.0, 0.0693], ["N", 0.6667, 0.3333, 0.0693], ["N", 0.8333, 0.6667, 0.0693], ["N", 0.8333, 0.1667, 0.0693], ["Ga", 0.0, 0.5, 0.1112], ["Ga", 0.1667, 0.8333, 0.1112], ["Ga", 0.0, 0.0, 0.1112], ["Ga", 0.1667, 0.3333, 0.1112], ["Ga", 0.3333, 0.6667, 0.1112], ["Ga", 0.3333, 0.1667, 0.1112], ["Ga", 0.5, 0.5, 0.1112], ["Ga", 0.6667, 0.8333, 0.1112], ["Ga", 0.5, 0.0, 0.1112], ["Ga", 0.6667, 0.3333, 0.1112], ["Ga", 0.8333, 0.6667, 0.1112], ["Ga", 0.8333, 0.1667, 0.1112], ["N", 0.1667, 0.6667, 0.1249], ["N", 0.3333, 1.0, 0.1249], ["N", 0.1667, 0.1667, 0.1249], ["N", 0.3333, 0.5, 0.1249], ["N", 0.5, 0.8333, 0.1249], ["N", 0.5, 0.3333, 0.1249], ["N", 0.6667, 0.6667, 0.1249], ["N", 0.8333, 1.0, 0.1249], ["N", 0.6667, 0.1667, 0.1249], ["N", 0.8333, 0.5, 0.1249], ["N", 0.0, 0.8333, 0.1249], ["N", 1.0, 0.3333, 0.1249], ["Ga", 0.1667, 0.6667, 0.1668], ["Ga", 0.3333, 1.0, 0.1668], ["Ga", 0.1667, 0.1667, 0.1668], ["Ga", 0.3333, 0.5, 0.1668], ["Ga", 0.5, 0.8333, 0.1668], ["Ga", 0.5, 0.3333, 0.1668], ["Ga", 0.6667, 0.6667, 0.1668], ["Ga", 0.8333, 1.0, 0.1668], ["Ga", 0.6667, 0.1667, 0.1668], ["Ga", 0.8333, 0.5, 0.1668], ["Ga", 0.0, 0.8333, 0.1668], ["Ga", 1.0, 0.3333, 0.1668], ["N", 0.0, 0.5, 0.1805], ["N", 0.1667, 0.8333, 0.1805], ["N", 0.0, 0.0, 0.1805], ["N", 0.1667, 0.3333, 0.1805], ["N", 0.3333, 0.6667, 0.1805], ["N", 0.3333, 0.1667, 0.1805], ["N", 0.5, 0.5, 0.1805], ["N", 0.6667, 0.8333, 0.1805], ["N", 0.5, 0.0, 0.1805], ["N", 0.6667, 0.3333, 0.1805], ["N", 0.8333, 0.6667, 0.1805], ["N", 0.8333, 0.1667, 0.1805], ["Ga", 0.0, 0.5, 0.2224], ["Ga", 0.1667, 0.8333, 0.2224], ["Ga", 0.0, 0.0, 0.2224], ["Ga", 0.1667, 0.3333, 0.2224], ["Ga", 0.3333, 0.6667, 0.2224], ["Ga", 0.3333, 0.1667, 0.2224], ["Ga", 0.5, 0.5, 0.2224], ["Ga", 0.6667, 0.8333, 0.2224], ["Ga", 0.5, 0.0, 0.2224], ["Ga", 0.6667, 0.3333, 0.2224], ["Ga", 0.8333, 0.6667, 0.2224], ["Ga", 0.8333, 0.1667, 0.2224], ["N", 0.1667, 0.6667, 0.2362], ["N", 0.3333, 1.0, 0.2362], ["N", 0.1667, 0.1667, 0.2362], ["N", 0.3333, 0.5, 0.2362], ["N", 0.5, 0.8333, 0.2362], ["N", 0.5, 0.3333, 0.2362], ["N", 0.6667, 0.6667, 0.2362], ["N", 0.8333, 1.0, 0.2362], ["N", 0.6667, 0.1667, 0.2362], ["N", 0.8333, 0.5, 0.2362], ["N", 0.0, 0.8333, 0.2362], ["N", 1.0, 0.3333, 0.2362], ["H", 0.3333, 1.0, 0.258], ["H", 0.1667, 0.1667, 0.258], ["H", 0.3333, 0.5, 0.258], ["H", 0.5, 0.8333, 0.258], ["H", 0.6667, 0.6667, 0.258], ["H", 0.6667, 0.1667, 0.258], ["H", 0.8333, 0.5, 0.258], ["H", 0.0, 0.8333, 0.258], ["H", 1.0, 0.3333, 0.258], ["O", 0.1136, 0.5681, 0.6907], ["Zr", 0.2991, 0.6216, 0.7174], ["O", 0.0394, 0.9396, 0.9115], ["O", 0.7066, 0.746, 0.9111], ["O", 0.1536, 0.2873, 0.7573], ["O", 0.1366, 0.7174, 0.908], ["O", 0.2387, 0.3334, 0.8528], ["O", 0.1274, 0.8259, 0.6418], ["O", 0.7523, 0.5801, 0.7333], ["O", 0.5458, 0.0148, 0.6409], ["O", 0.9917, 0.5078, 0.6403], ["O", 0.4795, 0.5892, 0.8537], ["O", 0.7977, 0.7927, 0.8572], ["Zr", 0.0132, 0.3347, 0.9402], ["O", 0.4326, 0.7973, 0.7399], ["Zr", 0.9549, 0.9644, 0.8411], ["O", 0.1519, 0.0248, 0.8552], ["O", 0.6444, 0.8164, 0.6374], ["Zr", 0.6273, 0.4206, 0.7961], ["O", 0.3366, 0.815, 0.6914], ["O", 0.3738, 0.9579, 0.906], ["Zr", 0.173, 0.1532, 0.9343], ["O", 0.3613, 0.6514, 0.9109], ["O", 0.1492, 0.3043, 0.9104], ["Zr", 0.9411, 0.8398, 0.6643], ["Zr", 0.659, 0.2915, 0.8553], ["Zr", 0.6975, 0.1609, 0.6678], ["O", 0.5016, 0.5076, 0.9624], ["O", 0.6796, 0.3229, 0.6413], ["O", 0.2175, 0.4802, 0.8073], ["O", 0.3267, 0.1956, 0.6435], ["Zr", 0.4323, 0.5671, 0.8121], ["Zr", 0.5916, 0.8692, 0.7704], ["O", 0.0461, 0.7668, 0.6952], ["Ga", 0.1233, 0.4256, 0.7733], ["O", 0.0056, 0.0032, 0.7484], ["O", 0.8871, 0.3839, 0.8515], ["Zr", 0.8268, 0.7248, 0.7718], ["O", 0.893, 0.1672, 0.7458], ["Zr", 0.349, 0.3505, 0.6664], ["O", 0.3808, 0.6943, 0.9629], ["Zr", 0.0105, 0.5748, 0.8765], ["O", 0.4587, 0.6504, 0.6904], ["Zr", 0.6656, 0.615, 0.8749], ["O", 0.937, 0.1326, 0.8489], ["O", 0.6197, 0.9777, 0.6907], ["Zr", 0.7658, 0.219, 0.7722], ["Zr", 0.8054, 0.4597, 0.9327], ["O", 0.8411, 0.6478, 0.9581], ["Zr", 0.4706, 0.988, 0.7196], ["O", 0.1891, 0.3712, 0.6953], ["Zr", 0.3102, 0.4806, 0.8857], ["O", 0.3063, 0.1442, 0.9066], ["O", 0.7583, 0.0316, 0.791], ["Zr", 0.9639, 0.094, 0.7803], ["O", 0.119, 0.543, 0.7461], ["O", 0.3155, 0.705, 0.6403], ["O", 0.1157, 0.1374, 0.8097], ["O", 0.698, 0.8153, 0.9614], ["Ga", 0.8204, 0.4941, 0.6535], ["O", 0.1513, 0.5091, 0.8665], ["O", 0.5427, 0.3302, 0.7561], ["O", 0.8303, 0.6513, 0.6391], ["Zr", 0.6199, 0.6429, 0.7139], ["Zr", 0.3087, 0.7953, 0.9355], ["O", 0.4031, 0.3558, 0.8006], ["Zr", 0.1799, 0.9122, 0.8877], ["O", 0.9094, 0.2287, 0.6909], ["O", 0.6466, 0.3172, 0.9578], ["O", 0.2409, 0.1816, 0.7186], ["O", 0.4734, 0.7553, 0.8011], ["Zr", 0.4717, 0.1489, 0.9294], ["O", 0.6825, 0.2723, 0.8076], ["O", 0.8239, 0.566, 0.7906], ["Zr", 0.5078, 0.8166, 0.6619], ["O", 0.3939, 0.5308, 0.7427], ["Zr", 0.0421, 0.3358, 0.8383], ["O", 0.5894, 0.0523, 0.7563], ["O", 0.6923, 0.7844, 0.7485], ["O", 0.6299, 0.2734, 0.9006], ["O", 0.0201, 0.0052, 0.6936], ["Zr", 0.0365, 0.177, 0.7163], ["Ga", 0.1808, 0.7311, 0.6661], ["O", 0.4893, 0.5033, 0.9041], ["O", 0.8979, 0.89, 0.8003], ["O", 0.7586, 0.7529, 0.6869], ["Zr", 0.2919, 0.2084, 0.8333], ["O", 0.9768, 0.478, 0.9615], ["Zr", 0.8674, 0.8227, 0.9383], ["O", 0.0077, 0.7551, 0.7498], ["O", 0.4791, 0.4914, 0.6413], ["O", 0.9631, 0.2993, 0.7954], ["O", 0.0681, 0.7568, 0.8587], ["O", 0.9304, 0.4098, 0.9102], ["Zr", 0.9592, 0.5784, 0.7254], ["O", 0.8607, 0.2158, 0.6393], ["O", 0.617, 0.6066, 0.793], ["O", 0.0059, 0.0036, 0.9612], ["Zr", 0.5214, 0.6522, 0.9373], ["O", 0.1789, 0.3502, 0.6401], ["O", 0.6569, 0.4623, 0.8452], ["Zr", 0.3624, 0.3349, 0.7445], ["O", 0.8171, 0.4634, 0.692], ["O", 0.9652, 0.9747, 0.6365], ["Ga", 0.6541, 0.3719, 0.7206], ["O", 0.3313, 0.1665, 0.9602], ["O", 0.4761, 0.9986, 0.957], ["Zr", 0.0443, 0.3765, 0.6647], ["O", 0.858, 0.1793, 0.9584], ["O", 0.3064, 0.9892, 0.7339], ["O", 0.1825, 0.8156, 0.9615], ["O", 0.5018, 0.4167, 0.705], ["O", 0.1608, 0.3093, 0.9631], ["O", 0.4565, 0.1848, 0.8449], ["Zr", 0.1153, 0.9384, 0.7241], ["O", 0.8181, 0.571, 0.8967], ["O", 0.8128, 0.3806, 0.7445], ["O", 0.5907, 0.1953, 0.7024]]}, "definitions": "The barrier for holes is the channel's valence edge less the insulator's, and that for electrons is the insulator's conduction edge less the channel's. By our own rule, the glass's valence edge passes over one filled level for every 20 anions, which in oxides usually puts it 0.2 to 0.7 eV under the highest, and with nitrogen can put it further. Its conduction edge passes over up to as many empty levels that are spread over fewer than ten atoms.", "run_times": ["r²SCAN and HSE06 on the channel's crystal (4 atoms): 11 s on 16 vCPUs (Intel Xeon).", "melt, quench and vibrations of the glass with PET-MAD, 6 runs (103 atoms): 2,707 to 3,228 s each on 4 vCPUs (AMD EPYC).", "r²SCAN relaxation of the glass in the DFT code, 6 runs (103 atoms): 132 to 308 s each on 16 vCPUs (AMD EPYC).", "levels of the glass in the DFT code, once with HSE06 and twice with dielectric-dependent PBE0, 6 runs (103 atoms): 269 to 403 s each on 16 vCPUs (AMD EPYC, Intel Xeon).", "melt and quench of the insulator on the channel with PET-MAD, 10 runs (286 atoms): 1,227 to 2,098 s each on 16 vCPUs (AMD EPYC).", "r²SCAN relaxation of the stack in the DFT code, 10 runs (376 atoms): 314 to 930 s each on 16 vCPUs (Intel Xeon)."]}